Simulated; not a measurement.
{"material": "monolayer GaSe on In(101)", "family": "contacts to monolayer semiconductors", "design": {"channel": "GaSe", "contact": "In", "face": null}, "system": "monolayer GaSe on In(101)", "channel": "GaSe", "contact": "In", "contact_structure": "body-centred tetragonal", "contact_face": "(101)", "method": "One unstrained sheet on a slab of the contact, relaxed in r²SCAN+rVV10 by our DFT code, with 0.1 eV of Gaussian smearing, from a structure that the learned potential PET-MAD had chosen and relaxed. The free sheet's HSE06 band edges, with spin–orbit shifts from r²SCAN in VASP, are placed by the electrostatic potential at the sheet's innermost atoms. The values are the cells' weighted mean.", "check_against_measurements": {"summary": "Against published spectra of 18 monolayers on clean conductors (such as those of Bruix et al.), hole barriers were 0.20 eV off (root mean square, and 0.64 at worst), and the change from one channel to another 0.13 eV off, while three monolayer transistors' electron barriers (Xing et al. and Liu et al.) were 0.16 to 0.63 eV under the calculated ones. The change from one contact to another is much less sure: in those spectra it was 0.23 eV off, no better than predicting no change (0.20), and in devices, mostly of thicker flakes that were calculated as one sheet, it was 0.34 eV off against 0.42, a gain that rests on one laboratory's series, with only 5 of 14 large calculated changes measured at half their size or more. One more measured contact gave no result, as its relaxation didn't settle. A later comparison, with one spectrum each of MoSSe, WSSe, PtTe₂, phosphorene, arsenene and PbI₂ (such as that of Sakano et al.), was worse: their hole barriers were 0.38 eV off (0.73 for phosphorene), and a change of channel 0.41 eV, against 0.73 for predicting none. Beyond those, only the dichalcogenides of Mo and W, PtSe₂, InSe and GaSe were compared. The other properties, the metallic compounds and most of the other contacts weren't.", "properties": {"electron barrier": {"bar": "missed, with an error of 0.23 eV in a change of contact in spectra, against 0.20 for predicting no change, though it met the bar in devices and, over all the spectra, for a change of channel", "least_change_taken_as_resolved": "0.45 eV"}, "hole barrier": {"bar": "missed, with an error of 0.23 eV in a change of contact in spectra, against 0.20 for predicting no change, though it met the bar in devices and, over all the spectra, for a change of channel", "least_change_taken_as_resolved": "0.45 eV"}}, "failed": {"a barrier's change between two contacts, against spectra": "an error in a change of 0.23 eV, against a bar of 0.40 and 0.20 for predicting no change, though it beat that against devices"}}, "limits": "This is an ideal, clean and static contact to an undoped sheet, unlike a metal that is evaporated straight onto one. The free sheet's edges are moved rigidly, which leaves out the contact's screening of the gap and the mixing of their states. Barriers read from transistors can be far lower. Only pure Fe, Co and Ni have spin, and no charge density wave is looked for, though a contact's free top layer can relax into one. The sheet can shift one thin slab's work function by up to about 0.3 eV.", "definitions": "The electron barrier is the sheet's conduction edge less the Fermi level, and the hole barrier the Fermi level less its valence edge. The spacing is between the two facing planes of atoms. The work of separation parts the two without letting either relax.", "free_sheet": {"structure": "GaSe type", "lattice_A": [3.75, 3.75], "ionisation_energy_eV": 6.312, "electron_affinity_eV": 3.324}, "values": {"electron_barrier_eV": 0.601, "hole_barrier_eV": 2.387, "work_function_of_slab_underside_eV": 3.907, "vacuum_level_change_on_adding_sheet_eV": 0.031, "rigid_work_of_separation_J_per_m2": 0.321, "spacing_between_outer_planes_A": 3.359}, "cells": [{"contact_thickness": "4 planes", "contact_strains": [0.0303, -0.0333], "area_A2": 85.26, "weight": 0.5, "values": {"electron_barrier_eV": 0.594, "hole_barrier_eV": 2.394, "work_function_of_slab_underside_eV": 3.856, "vacuum_level_change_on_adding_sheet_eV": 0.069, "rigid_work_of_separation_J_per_m2": 0.336, "spacing_between_outer_planes_A": 3.346}, "largest_force_eV_per_A": 0.011, "structure_from_learned_potential": {"cell_A": [[-1.875, 9.743, 0.0], [-7.5, -6.496, 0.0], [0.0, 0.0, 30.284]], "symbols": ["Ga", "Ga", "Se", "Se", "Ga", "Ga", "Se", "Se", "Ga", "Ga", "Se", "Se", "Ga", "Ga", "Se", "Se", "Ga", "Ga", "Se", "Se", "Ga", "Ga", "Se", "Se", "Ga", "Ga", "Se", "Se", "In", "In", "In", "In", "In", "In", "In", "In", "In", "In", "In", "In", "In", "In", "In", "In", "In", "In", "In", "In", "In", "In", "In", "In", "In", "In", "In", "In", "In", "In", "In", "In", "In", "In", "In", "In"], "positions_A": [[-5.912, -2.931, 22.12], [-5.913, -2.934, 19.675], [-5.91, -0.762, 23.281], [-5.908, -0.767, 18.5], [-7.788, 0.32, 22.119], [-7.793, 0.32, 19.671], [-7.787, 2.485, 23.284], [-7.785, 2.479, 18.481], [-4.035, 0.319, 22.115], [-4.027, 0.32, 19.666], [-4.036, 2.483, 23.284], [-4.035, 2.48, 18.474], [-5.911, 3.564, 22.115], [-5.91, 3.553, 19.667], [-5.91, 5.729, 23.283], [-5.914, 5.725, 18.497], [-0.287, 0.317, 22.115], [-0.284, 0.309, 19.666], [-0.289, 2.482, 23.281], [-0.287, 2.485, 18.492], [-2.164, 3.566, 22.113], [-2.169, 3.566, 19.664], [-2.16, 5.73, 23.284], [-2.158, 5.732, 18.481], [-4.035, 6.811, 22.117], [-4.031, 6.814, 19.669], [-4.036, 8.978, 23.282], [-4.034, 8.972, 18.481], [-1.184, 6.483, 15.094], [-3.541, 4.323, 15.042], [-0.37, 3.188, 15.146], [-6.126, 2.191, 15.08], [-2.977, 1.14, 15.068], [0.211, 0.019, 15.05], [-5.554, -1.009, 15.148], [-2.366, -2.027, 15.085], [-4.704, -4.265, 15.155], [-2.901, 6.178, 12.354], [-5.401, 4.013, 12.354], [-2.276, 2.93, 12.354], [-7.901, 1.848, 12.354], [-4.776, 0.765, 12.354], [-1.651, -0.318, 12.354], [-7.276, -1.4, 12.354], [-4.151, -2.483, 12.354], [-6.651, -4.648, 12.354], [-4.551, 5.86, 9.717], [-7.052, 3.695, 9.717], [-3.926, 2.612, 9.717], [-2.051, 8.025, 9.717], [-6.426, 0.447, 9.717], [-3.301, -0.635, 9.717], [-1.426, 4.778, 9.717], [-5.802, -2.8, 9.717], [-0.801, 1.53, 9.717], [-6.202, 5.543, 7.0], [-8.702, 3.377, 7.0], [-5.577, 2.295, 7.0], [-3.702, 7.708, 7.0], [-8.077, 0.13, 7.0], [-4.952, -0.953, 7.0], [-3.077, 4.46, 7.0], [-7.452, -3.118, 7.0], [-2.452, 1.212, 7.0]]}, "structure_after_dft": {"cell_A": [[-1.875, 9.743, 0.0], [-7.5, -6.496, 0.0], [0.0, 0.0, 30.284]], "symbols": ["Ga", "Ga", "Se", "Se", "Ga", "Ga", "Se", "Se", "Ga", "Ga", "Se", "Se", "Ga", "Ga", "Se", "Se", "Ga", "Ga", "Se", "Se", "Ga", "Ga", "Se", "Se", "Ga", "Ga", "Se", "Se", "In", "In", "In", "In", "In", "In", "In", "In", "In", "In", "In", "In", "In", "In", "In", "In", "In", "In", "In", "In", "In", "In", "In", "In", "In", "In", "In", "In", "In", "In", "In", "In", "In", "In", "In", "In"], "positions_A": [[-5.912, -2.933, 22.076], [-5.912, -2.936, 19.645], [-5.912, -0.766, 23.231], [-5.912, -0.768, 18.479], [-7.789, 0.316, 22.074], [-7.795, 0.319, 19.641], [-7.786, 2.48, 23.234], [-7.787, 2.479, 18.46], [-4.035, 0.315, 22.073], [-4.03, 0.319, 19.639], [-4.037, 2.481, 23.23], [-4.036, 2.481, 18.462], [-5.912, 3.562, 22.071], [-5.913, 3.558, 19.638], [-5.911, 5.727, 23.231], [-5.913, 5.728, 18.471], [-0.286, 0.314, 22.075], [-0.286, 0.308, 19.641], [-0.287, 2.48, 23.232], [-0.287, 2.48, 18.473], [-2.162, 3.563, 22.072], [-2.166, 3.565, 19.638], [-2.162, 5.727, 23.233], [-2.164, 5.73, 18.462], [-4.036, 6.812, 22.074], [-4.034, 6.816, 19.64], [-4.037, 8.976, 23.234], [-4.036, 8.976, 18.461], [-1.131, 6.544, 15.12], [-3.663, 4.35, 15.108], [-0.54, 3.309, 15.134], [-6.142, 2.171, 15.115], [-3.014, 1.1, 15.115], [0.07, 0.032, 15.107], [-5.499, -1.079, 15.139], [-2.405, -2.176, 15.113], [-4.937, -4.34, 15.137], [-2.901, 6.178, 12.38], [-5.401, 4.013, 12.38], [-2.276, 2.93, 12.38], [-7.901, 1.848, 12.38], [-4.776, 0.765, 12.38], [-1.651, -0.318, 12.38], [-7.276, -1.4, 12.38], [-4.151, -2.483, 12.38], [-6.651, -4.648, 12.38], [-4.551, 5.86, 9.742], [-7.052, 3.695, 9.742], [-3.926, 2.612, 9.742], [-2.051, 8.025, 9.742], [-6.426, 0.447, 9.742], [-3.301, -0.635, 9.742], [-1.426, 4.778, 9.742], [-5.802, -2.8, 9.742], [-0.801, 1.53, 9.742], [-6.202, 5.543, 7.031], [-8.702, 3.377, 7.031], [-5.577, 2.295, 7.031], [-3.702, 7.708, 7.031], [-8.077, 0.13, 7.031], [-4.952, -0.953, 7.031], [-3.077, 4.46, 7.031], [-7.452, -3.118, 7.031], [-2.452, 1.212, 7.031]]}}, {"contact_thickness": "5 planes", "contact_strains": [0.0303, -0.0333], "area_A2": 85.26, "weight": 0.5, "values": {"electron_barrier_eV": 0.608, "hole_barrier_eV": 2.379, "work_function_of_slab_underside_eV": 3.959, "vacuum_level_change_on_adding_sheet_eV": -0.007, "rigid_work_of_separation_J_per_m2": 0.307, "spacing_between_outer_planes_A": 3.373}, "largest_force_eV_per_A": 0.008, "structure_from_learned_potential": {"cell_A": [[-1.875, 9.743, 0.0], [-7.5, -6.496, 0.0], [0.0, 0.0, 33.035]], "symbols": ["Ga", "Ga", "Se", "Se", "Ga", "Ga", "Se", "Se", "Ga", "Ga", "Se", "Se", "Ga", "Ga", "Se", "Se", "Ga", "Ga", "Se", "Se", "Ga", "Ga", "Se", "Se", "Ga", "Ga", "Se", "Se", "In", "In", "In", "In", "In", "In", "In", "In", "In", "In", "In", "In", "In", "In", "In", "In", "In", "In", "In", "In", "In", "In", "In", "In", "In", "In", "In", "In", "In", "In", "In", "In", "In", "In", "In", "In", "In", "In", "In", "In", "In", "In", "In", "In", "In"], "positions_A": [[-5.914, -2.929, 24.871], [-5.916, -2.931, 22.424], [-5.912, -0.761, 26.034], [-5.91, -0.765, 21.248], [-7.788, 0.321, 24.871], [-7.793, 0.321, 22.423], [-7.788, 2.488, 26.034], [-7.788, 2.482, 21.235], [-4.037, 0.32, 24.866], [-4.03, 0.322, 22.418], [-4.037, 2.485, 26.034], [-4.036, 2.482, 21.227], [-5.912, 3.567, 24.866], [-5.912, 3.556, 22.418], [-5.913, 5.731, 26.035], [-5.917, 5.728, 21.247], [-0.29, 0.319, 24.868], [-0.286, 0.313, 22.418], [-0.29, 2.485, 26.033], [-0.289, 2.488, 21.242], [-2.164, 3.568, 24.864], [-2.17, 3.568, 22.416], [-2.162, 5.733, 26.035], [-2.16, 5.735, 21.235], [-4.038, 6.813, 24.869], [-4.034, 6.816, 22.42], [-4.038, 8.98, 26.034], [-4.036, 8.975, 21.235], [-1.164, 6.494, 17.844], [-3.524, 4.335, 17.796], [-0.351, 3.204, 17.884], [-6.107, 2.204, 17.828], [-2.954, 1.155, 17.816], [0.228, 0.03, 17.797], [-5.527, -0.998, 17.887], [-2.344, -2.014, 17.833], [-4.686, -4.255, 17.891], [-2.901, 6.178, 15.091], [-5.401, 4.013, 15.091], [-2.276, 2.93, 15.091], [-7.901, 1.848, 15.091], [-4.776, 0.765, 15.091], [-1.651, -0.318, 15.091], [-7.276, -1.4, 15.091], [-4.151, -2.483, 15.091], [-6.651, -4.648, 15.091], [-4.551, 5.86, 12.409], [-7.052, 3.695, 12.409], [-3.926, 2.612, 12.409], [-2.051, 8.025, 12.409], [-6.426, 0.447, 12.409], [-3.301, -0.635, 12.409], [-1.426, 4.778, 12.409], [-5.802, -2.8, 12.409], [-0.801, 1.53, 12.409], [-6.202, 5.543, 9.738], [-8.702, 3.377, 9.738], [-5.577, 2.295, 9.738], [-3.702, 7.708, 9.738], [-8.077, 0.13, 9.738], [-4.952, -0.953, 9.738], [-3.077, 4.46, 9.738], [-7.452, -3.118, 9.738], [-2.452, 1.212, 9.738], [-5.978, -4.518, 7.0], [-0.977, -0.188, 7.0], [-7.228, 1.977, 7.0], [-3.478, -2.353, 7.0], [-2.227, 6.308, 7.0], [-6.603, -1.271, 7.0], [-4.728, 4.142, 7.0], [-1.602, 3.06, 7.0], [-4.102, 0.894, 7.0]]}, "structure_after_dft": {"cell_A": [[-1.875, 9.743, 0.0], [-7.5, -6.496, 0.0], [0.0, 0.0, 33.035]], "symbols": ["Ga", "Ga", "Se", "Se", "Ga", "Ga", "Se", "Se", "Ga", "Ga", "Se", "Se", "Ga", "Ga", "Se", "Se", "Ga", "Ga", "Se", "Se", "Ga", "Ga", "Se", "Se", "Ga", "Ga", "Se", "Se", "In", "In", "In", "In", "In", "In", "In", "In", "In", "In", "In", "In", "In", "In", "In", "In", "In", "In", "In", "In", "In", "In", "In", "In", "In", "In", "In", "In", "In", "In", "In", "In", "In", "In", "In", "In", "In", "In", "In", "In", "In", "In", "In", "In", "In"], "positions_A": [[-5.914, -2.93, 24.884], [-5.913, -2.934, 22.451], [-5.913, -0.764, 26.041], [-5.914, -0.765, 21.284], [-7.791, 0.319, 24.886], [-7.796, 0.321, 22.451], [-7.787, 2.483, 26.046], [-7.79, 2.481, 21.269], [-4.037, 0.318, 24.882], [-4.032, 0.32, 22.448], [-4.038, 2.484, 26.039], [-4.038, 2.482, 21.269], [-5.915, 3.565, 24.881], [-5.915, 3.56, 22.446], [-5.913, 5.73, 26.042], [-5.914, 5.73, 21.278], [-0.288, 0.316, 24.886], [-0.287, 0.311, 22.451], [-0.289, 2.484, 26.042], [-0.288, 2.482, 21.279], [-2.162, 3.566, 24.881], [-2.166, 3.567, 22.446], [-2.164, 5.73, 26.045], [-2.165, 5.732, 21.27], [-4.037, 6.816, 24.885], [-4.035, 6.817, 22.45], [-4.039, 8.98, 26.047], [-4.037, 8.978, 21.27], [-1.078, 6.538, 17.901], [-3.598, 4.368, 17.899], [-0.473, 3.296, 17.908], [-6.078, 2.195, 17.898], [-2.952, 1.116, 17.897], [0.159, 0.033, 17.896], [-5.45, -1.052, 17.915], [-2.332, -2.146, 17.895], [-4.858, -4.305, 17.905], [-2.901, 6.178, 15.129], [-5.401, 4.013, 15.129], [-2.276, 2.93, 15.129], [-7.901, 1.848, 15.129], [-4.776, 0.765, 15.129], [-1.651, -0.318, 15.129], [-7.276, -1.4, 15.129], [-4.151, -2.483, 15.129], [-6.651, -4.648, 15.129], [-4.551, 5.86, 12.401], [-7.052, 3.695, 12.401], [-3.926, 2.612, 12.401], [-2.051, 8.025, 12.401], [-6.426, 0.447, 12.401], [-3.301, -0.635, 12.401], [-1.426, 4.778, 12.401], [-5.802, -2.8, 12.401], [-0.801, 1.53, 12.401], [-6.202, 5.543, 9.67], [-8.702, 3.377, 9.67], [-5.577, 2.295, 9.67], [-3.702, 7.708, 9.67], [-8.077, 0.13, 9.67], [-4.952, -0.953, 9.67], [-3.077, 4.46, 9.67], [-7.452, -3.118, 9.67], [-2.452, 1.212, 9.67], [-5.978, -4.518, 6.904], [-0.977, -0.188, 6.904], [-7.228, 1.977, 6.904], [-3.478, -2.353, 6.904], [-2.227, 6.308, 6.904], [-6.603, -1.271, 6.904], [-4.728, 4.142, 6.904], [-1.602, 3.06, 6.904], [-4.102, 0.894, 6.904]]}}], "run_times": ["starting structure from the learned potential PET-MAD, 2 runs (64 to 73 atoms): 29 to 34 s each on 16 vCPUs (AMD EPYC, Intel Xeon).", "r²SCAN+rVV10 relaxation in our DFT code, 2 runs (64 to 73 atoms): 472 to 576 s each on 16 vCPUs (AMD EPYC, Intel Xeon).", "r²SCAN+rVV10 single point in our DFT code (64 atoms): 135 s on 16 vCPUs (AMD EPYC).", "r²SCAN+rVV10 single points on the whole and its two parts in our DFT code, 2 runs (64 to 73 atoms): 127 to 129 s each on 16 vCPUs (AMD EPYC).", "r²SCAN+rVV10 single point in our DFT code (73 atoms): 85 s on 60 vCPUs (AMD EPYC)."]}